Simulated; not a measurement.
{"formula": "Tb3Ni13B2", "space_group": "P6/mmm", "property": "Bader charges", "method": {"name": "r²SCAN, with Bader's analysis of the density", "program": "our DFT code", "known_error": "In our tests on ten compounds of lanthanides with 4f in the core, our DFT code's charge on the lanthanide was 0.03 to 0.08 e higher than VASP's, and no other element's differed by more."}, "notes": ["A Bader charge is not an oxidation state: in a salt it's usually smaller, and in an alloy it also counts how the atoms share the space.", "Our own script averages the atoms' charges, and gives any maximum of the density on a bond between two like atoms of a non-metal or metalloid to those atoms.", "Electrons between the atoms, as in an electride, count as an atom's unless the density has a maximum there.", "The remaining notes are on the crystal's structure and ground state.", "Tb is calculated as trivalent, with its 4f electrons held in the core, so their moment and levels are left out. Its PAW file is pslibrary's, regenerated with an added f projector that was set by agreement with VASP."], "caution": "The crystal's structure or ground state is in some doubt; see the notes after the results.", "structure": {"cell": {"a": 4.909, "c": 10.799}, "sites": [["Tb", "1a", 0, 0, 0], ["Tb", "2e", 0, 0, 0.3274], ["Ni", "3g", 0.5, 0, 0.5], ["Ni", "4h", "1/3", "2/3", 0.3198], ["Ni", "6i", 0.5, 0, 0.1338], ["B", "2c", "1/3", "2/3", 0]], "relaxed_in": "r²SCAN", "starting_structure": "a measured one from the Crystallography Open Database"}, "values": {"mean_charges_e": {"Tb": 1.59, "Ni": -0.32, "B": -0.33}, "mean_basin_volumes_Å3": {"Tb": 15.3, "Ni": 12.6, "B": 7.7}}, "ground_state": {"method": "r²SCAN", "program": "our DFT code", "energy_above_hull_meV_per_atom": 3, "magnetic_order_without_4f_moments": "antiferromagnetic", "kind_of_order_is_decided_in_this_method": false}, "notes_on_the_results": {"notes": ["The remaining notes are on the crystal's structure and ground state.", "The magnetic order is undecided, since the lowest states are too close to rank with confidence. DFT often gives a metal weak moments, outside its 4f shells, that the real one lacks, so this one's may not be real. In the real crystal, ordered 4f spins can induce such weak moments, and set their order."]}, "run_times": {"this_property": ["Our DFT code, r²SCAN single point with Bader charges (36 atoms, 300 k-points, spin-polarised): 1.9 min on 16 vCPUs (AMD EPYC)."]}}